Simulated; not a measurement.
{"formula": "CaIn2F8", "space_group": "C2/m", "property": "band gap under pressure", "method": {"name": "r²SCAN, from cells of slightly less and more volume with the shape and atoms relaxed, at 0 K", "program": "dft", "known_error": "In our tests of r²SCAN on nine mostly stiff crystals without moments, the gap's dE/d ln V was on average 1.0 eV from the measured one and its dE/dP 7 meV per GPa, though a soft crystal's error per GPa can be many times that."}, "notes": ["The remaining notes are on the crystal's structure and ground state.", "The gap of a halide in r²SCAN is typically 25 to 35% too narrow, by our tests."], "caution": "Some of these results are doubtful; see the notes after them.", "structure": {"cell": {"a": 8.886, "b": 6.689, "c": 5.512, "beta": 103.21}, "sites": [["Ca", "2a", 0, 0, 0], ["In", "4i", 0.3192, 0, 0.5561], ["F", "4i", 0.1883, 0, 0.811], ["F", "4i", 0.438, 0, 0.2683], ["F", "8j", 0.1433, 0.1921, 0.3206]], "relaxed_in": "r²SCAN", "starting_structure": "a calculated one from the Alexandria database"}, "values": {"gap_slope_with_pressure_meV_per_GPa": null, "gap_slope_with_log_volume_eV": null, "least_direct_gap_slope_with_log_volume_eV": -3.94, "hydrostatic_bulk_modulus_GPa": 63.2}, "ground_state": {"method": "r²SCAN", "program": "dft", "energy_above_hull_meV_per_atom": 33, "band_gap_eV": 5.46, "magnetic_order": "none"}, "notes_on_the_results": {"notes": ["With 2% less and more volume (steps of 0.02 in ln V), and the shape and atoms relaxed, the pressure changes by +1.29 and −1.24 GPa, which is a bulk modulus of 63.2 GPa. Each 1% of volume changes a by −0.03%, b by 0.26% and c by 0.79%, and the angles too.", "The r²SCAN gap changes by +51 meV when squeezed and by −78 meV when stretched. Those make no single slope, as the top of the valence bands moves to another k-point when squeezed. The squeezed side alone gives a dE/d ln V of −2.53 eV and the stretched side −3.88, and neither counts as a result.", "The least direct gap changes by +78 meV when squeezed and by −80 meV when stretched, so its dE/d ln V is −3.94 eV and its dE/dP is 62.4 meV per GPa."]}, "run_times": {"this_property": ["r²SCAN relaxation in a fixed cell, 9 runs (11 atoms, 245 k-points): from 8 s (1 step) to 17 s (5 steps) on 16 vCPUs (AMD EPYC), summing to 1.7 min.", "r²SCAN single point with band energies, 3 runs (11 atoms): from 12 s (60 k-points, bands at 81 k-points) to 14 s (60 k-points, bands at 77 k-points) on 4 vCPUs (AMD EPYC), summing to 39 s.", "Together these used 30 vCPU-minutes."]}}